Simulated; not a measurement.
{"formula": "BiAsO4", "space_group": "I4_1/amd", "property": "orbital make-up of the electronic states", "method": {"name": "r²SCAN, with Löwdin's projections of the states", "program": "our DFT code", "known_error": "In our tests on 61 crystals, our DFT code and VASP agreed within 0.05 eV on a centre and 1 point on a share nine times in ten, but another choice of orbitals often changes a share by 10 to 60% of itself, and typically moves a centre by 0.1 eV, or by 0.3 for an early metal's d and 0.7 for a metal's p."}, "notes": ["Our DFT code projects the states on free atoms' orbitals, made orthogonal by Löwdin's method, and our own script averages over energy, so counts and shares are approximate.", "A shell's centre is the mean energy of the middle 80% of its filled states, over all its element's atoms, and its marks are the means around their 10% and 90% points. Its count includes its share of the bonds, so a formally empty shell has one too.", "What a shell has below the lowest energy that is counted, as in the 2s bands of N, O and F, is left out, so its count can be short.", "Energies are from the valence-band top, and states are counted down to −12 eV, or −17 for Bi 6s and As 4s. A shell may have gaps between its marks, so its centre is a mean and needn't be a level. Weight in a distant band can pull a mark far out, and the centre too.", "The shares of the highest filled and the lowest empty state are means over any states that are degenerate with them. Those within 0.3 eV can differ, since a flatter band nearby can outweigh that state.", "The rest of the states lies in shells that aren't named, such as most elements' outer s, or in no orbital, as between the atoms.", "These states are calculated without spin–orbit coupling, which would split Bi 6p.", "The remaining notes are on the crystal's structure and ground state.", "With spin–orbit coupling a gap in r²SCAN is usually too narrow, so it needn't be nearer the real one than the gap without."], "values": {"filled_shells": {"Bi 6s": {"electrons_per_atom": 1.9, "centre_eV": -7.59, "lower_mark_eV": -10.3, "upper_mark_eV": -0.5}, "Bi 6p": {"electrons_per_atom": 1.1, "centre_eV": -4.13, "lower_mark_eV": -6.9, "upper_mark_eV": -2.0}, "As 4s": {"electrons_per_atom": 0.5, "centre_eV": -8.53, "lower_mark_eV": -10.3, "upper_mark_eV": -6.3}, "As 4p": {"electrons_per_atom": 1.2, "centre_eV": -4.76, "lower_mark_eV": -6.0, "upper_mark_eV": -3.0}, "O 2p": {"electrons_per_atom": 5.0, "centre_eV": -2.54, "lower_mark_eV": -6.4, "upper_mark_eV": -0.8}}, "shares_within_0.3_eV_of_the_valence_band_top_percent": {"O 2p": 76, "Bi 6s": 20, "Bi 6p": 1, "As 4p": 1, "the rest": 3}, "shares_within_0.3_eV_of_the_conduction_band_bottom_percent": {"Bi 6p": 47, "O 2p": 16, "As 4s": 16, "As 4p": 4, "Bi 6s": 1, "the rest": 17}, "shares_of_the_highest_filled_state_percent": {"O 2p": 75, "Bi 6s": 21, "the rest": 3}, "shares_of_the_lowest_empty_state_percent": {"Bi 6p": 47, "As 4s": 18, "O 2p": 16, "As 4p": 2, "the rest": 17}}, "structure": {"origin_choice": 2, "cell": {"a": 7.276, "c": 6.454}, "sites": [["Bi", "4a", 0, 0.75, 0.125], ["As", "4b", 0, 0.25, 0.375], ["O", "16h", 0, 0.0721, 0.2056]], "relaxed_in": "r²SCAN", "starting_structure": "a calculated one from the Alexandria database"}, "ground_state": {"method": "r²SCAN", "program": "our DFT code", "energy_above_hull_meV_per_atom": 17, "magnetic_order": "none"}, "notes_on_the_results": {"notes": ["The remaining notes are on the crystal's structure and ground state.", "The crystal lies 17 meV per atom above another structure of this formula, a measured one (COD 9011234) in space group P2_1/c.", "Without spin–orbit coupling, a wide gap in r²SCAN of an oxide of Bi is typically within about 10% of the measured edge of absorption."]}, "run_times": {"this_property": ["Our DFT code, r²SCAN single point with density of states (12 atoms, 5×5×5 k-mesh, 12×12×12 k-mesh for the density of states): 12 s on 16 vCPUs (AMD EPYC)."]}}